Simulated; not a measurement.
{"formula": "Mn2InC", "space_group": "P6_3/mmc", "property": "altermagnetism and spin splitting", "method": {"name": "r²SCAN", "program": "dft", "known_error": "Its classing of a given order agreed with a second analysis for all 137 antiferromagnets in our tests, and r²SCAN overstated the largest splitting by 40% in the one metal that we set against photoemission (Yang et al., arXiv:2405.12575)."}, "notes": ["The remaining notes are on the crystal's structure and ground state.", "r²SCAN can give a metal moments that are too large, or that the real one lacks, and can choose the wrong order."], "structure": {"cell": {"a": 3.017, "c": 13.061}, "sites": [["Mn", "4f", "1/3", "2/3", 0.5756], ["In", "2c", "1/3", "2/3", 0.25], ["C", "2a", 0, 0, 0]], "relaxed_in": "r²SCAN", "starting_structure": "a calculated one from the Open Quantum Materials Database"}, "values": {"is_altermagnet": true, "largest_spin_moment_within_a_sphere_μB": 2.45, "wave_type": "g", "mean_splitting_in_the_top_1_eV_of_filled_states_eV": 0.018, "mean_splitting_in_the_bottom_1_eV_of_empty_states_eV": 0.026, "largest_splitting_in_those_filled_states_eV": 0.175, "largest_spin_polarisation_of_a_current_percent": 0, "is_clearly_below_other_sorts_of_order": true, "best_other_order_less_best_altermagnet_meV_per_magnetic_atom": 14}, "ground_state": {"method": "r²SCAN", "program": "dft", "energy_above_hull_meV_per_atom": 35, "magnetic_order": "antiferromagnetic"}, "notes_on_the_results": {"notes": ["In the calculated order, spins are parallel out to 4.00 Å, and opposed in all of the Mn–Mn pairs at 4.56 Å and in none at 5.01 Å. The real crystal's pattern can be another.", "It is an altermagnet, of g-wave type. No translation or inversion takes one spin's atoms to the other's, but a sixfold screw rotation does. So the two spins' bands are split, with a sign that changes across four surfaces through Γ. Of the orders that were searched, the best that isn't an altermagnet lies 29 meV per Mn higher. An order that alternates from cell to cell is no altermagnet. For each of the 3 distinct ways to double the cell, the one that is most like this order was also run, with no atom moved from this order's own relaxed structure. The lowest of those, which alternates across the (001) planes, lies 14 meV per Mn higher. The energy that is given for the best other order counts the lowest of the doubled cells too.", "The splittings leave out spin–orbit coupling, and are between each band and the same band of the other spin at its k-point. A mean splitting is over a mesh of 1,009 k-points that is skewed to keep off the planes where symmetry allows no splitting. The largest splitting found in the top 1 eV of the filled states is 0.17 eV, between −0.01 and +0.16 eV from the Fermi level, at a point near k = (0.28, 0.01, 0.32). Bands are paired in order of energy, which understates a splitting where they cross. By its symmetry, a current is unpolarised in every direction. Here k is in the reciprocal axes of the conventional cell."]}, "run_times": {"this_property": ["r²SCAN single point with band energies (8 atoms, 1,024 k-points, bands at 504 k-points, spin-polarised): 21 s on 16 vCPUs (AMD EPYC).", "r²SCAN single point, 2 runs (spin-polarised): 15 s (8 atoms, 576 k-points) and 26 s (16 atoms, 288 k-points) on 4 vCPUs (Intel Xeon).", "r²SCAN single point, 2 runs (16 atoms, 288 k-points, spin-polarised): 12 to 14 s each on 16 vCPUs (AMD EPYC).", "Together these used 15 vCPU-minutes."]}}